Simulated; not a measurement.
{"material": "amorphous In₉₂Zn₈ oxide", "nominal_atomic_percent": {"In": 37.4, "O": 59.35, "Zn": 3.25}, "how_its_cells_were_made": "The learned potential PET-MAD-S 1.6 cooled 6 melts of about 102 atoms (starting temperature 3200 to 3500 K) at 75 to 680 K/ps, with its pressure corrected to DFT's, to 45% of their starting temperature, and then to 300 K in a few ps. VASP, in r²SCAN+rVV10 without spin, then relaxed each glass's atoms and volume at 0 K. Springs kept the hot anions from pairing. So fast a quench leaves more disorder than a real glass has, and the composition may really crystallise or unmix.", "cell": "Number 3 of 6. One cell's values scatter about the glass's.", "atoms_in_the_cell": {"In": 38, "O": 61, "Zn": 4}, "structure": {"method": "A learned potential's quench, last relaxed in r²SCAN+rVV10 by our DFT code.", "cubic_cell_side_angstrom": 11.126, "positions_angstrom": {"In": [[3.75, 1.66, 0.85], [10.73, 5.47, 2.83], [3.4, 2.61, 8.97], [0.2, 10.15, 1.37], [5.54, 0.16, 6.04], [7.5, 5.25, 7.68], [6.1, 4.24, 10.39], [6.58, 1.47, 8.86], [2.25, 0.36, 4.03], [6.53, 2.27, 2.67], [2.41, 7.92, 2.43], [0.26, 0.32, 9.25], [2.86, 5.76, 8.22], [7.56, 5.9, 4.49], [10.87, 6.13, 9.47], [0.11, 8.63, 7.65], [1.24, 2.6, 6.26], [3.4, 10.4, 8.95], [5.28, 8.95, 3.54], [8.3, 7.96, 1.8], [10.84, 5.67, 6.01], [2.77, 4.84, 0.3], [2.47, 3.55, 3.42], [5.15, 5.23, 2.52], [5.65, 7.84, 8.07], [5.25, 7.38, 0.18], [8.19, 10.38, 3.62], [3.13, 8.93, 5.97], [8.56, 9.42, 9.63], [0.32, 2.93, 0.68], [10.92, 8.77, 4.35], [9.66, 0.68, 6.48], [5.83, 10.35, 0.6], [10.19, 2.03, 3.53], [8.83, 1.08, 0.54], [4.57, 3.19, 5.89], [8.15, 8.58, 6.09], [9.7, 3.28, 8.91]], "O": [[7.32, 9.09, 7.99], [4.06, 11.04, 10.75], [7.57, 3.41, 8.93], [2.93, 2.13, 5.09], [10.01, 10.42, 10.84], [3.49, 7.85, 4.24], [9.48, 5.18, 4.55], [5.15, 2.35, 10.18], [6.99, 6.84, 6.4], [0.41, 1.09, 4.91], [7.35, 0.14, 10.36], [4.55, 9.75, 7.34], [10.03, 10.43, 8.03], [1.18, 9.4, 6.0], [3.97, 7.01, 6.92], [9.23, 6.17, 1.48], [6.33, 6.11, 9.14], [7.49, 0.96, 7.05], [4.47, 8.88, 1.57], [3.63, 6.4, 1.41], [1.34, 4.52, 1.87], [5.9, 1.86, 4.72], [2.22, 2.77, 10.82], [9.44, 10.16, 5.23], [10.25, 1.82, 10.27], [1.51, 9.47, 9.07], [7.49, 2.9, 0.68], [1.33, 8.52, 0.77], [9.99, 3.57, 2.16], [2.28, 1.67, 2.4], [1.8, 6.21, 10.07], [10.88, 2.07, 7.65], [0.96, 6.44, 7.55], [4.01, 4.69, 9.67], [6.44, 4.2, 6.2], [9.77, 9.37, 2.49], [7.13, 8.51, 11.06], [10.82, 1.07, 1.66], [4.13, 3.62, 1.69], [10.11, 7.69, 6.11], [3.98, 10.48, 4.71], [6.62, 9.78, 5.05], [9.16, 2.29, 5.27], [2.16, 0.95, 8.53], [2.82, 3.81, 7.3], [9.98, 7.9, 9.21], [4.04, 4.63, 4.37], [9.62, 5.07, 7.76], [7.0, 4.27, 3.13], [6.3, 5.67, 0.78], [5.34, 0.82, 1.89], [1.37, 9.81, 3.16], [4.85, 1.66, 7.49], [8.32, 1.1, 2.68], [8.36, 7.81, 3.97], [0.88, 4.17, 4.89], [10.61, 4.4, 10.43], [4.17, 8.16, 9.68], [5.8, 6.8, 3.75], [0.73, 7.04, 3.56], [6.91, 9.56, 2.28]], "Zn": [[2.23, 8.11, 10.32], [4.4, 6.35, 5.14], [7.42, 2.61, 5.75], [8.26, 4.5, 1.48]]}}, "density": {"method": "The volume that VASP's r²SCAN+rVV10 gave after the learned potential's quench.", "known_error": "It was 4% from the measured density (root mean square) in 45 oxide glasses and dense films.", "g_per_cm3": 6.75}, "thermal_conductivity": {"method": "Calculated by the harmonic theory of Allen and Feldman, in r²SCAN+rVV10 without spin, by our plane-wave PAW DFT code. That relaxed the cell's atoms again at its volume, to 0.003 eV/Å, and found its force constants by perturbation theory, at 500 eV and Γ. They were interpolated to 4×4×4 wavevectors, with the long-ranged forces of the Born charges. A mode's diffusivity sums its couplings to the others by the heat flux, and we gave that sum's delta function a Gaussian's standard deviation of 0.95 meV, which is four spacings of the lower half of the modes. The modes have Bose–Einstein statistics, and the structure is frozen at every temperature. Anharmonicity, the long free paths of sound waves, any electrons' heat and a film's interfaces are left out.", "known_error": "It usually reads low, and it failed its check on films. For about 55 bulk oxide glasses at room temperature, it gave a median 0.8 of the measured value, and 0.65 to 1.1 for eight in ten. About a quarter of those were measured as diffusivities, which we multiplied by our own heat capacities. For 19 oxide and nitride films the median was 0.8 too, but that range was 0.5 to 1.6, and it predicted the changes between one laboratory's films no better than assuming none. In–Zn and In–Ga–Zn oxides read 0.45 to 0.75, and no oxide of Hf or Zr could be checked. Other temperatures are nearly unchecked, and the cold values can be much lower still, as Si₃N₄'s was at 100 K.", "at_300_k_w_per_m_k": 0.775, "along_x_y_and_z_at_300_k_w_per_m_k": [0.762, 0.784, 0.78], "by_temperature_w_per_m_k": {"100 K": 0.438, "150 K": 0.574, "200 K": 0.668, "250 K": 0.732, "300 K": 0.775, "400 K": 0.827, "500 K": 0.854, "600 K": 0.87}}, "dielectric_response": {"method": "Perturbation theory in r²SCAN+rVV10 by our DFT code, on a shifted 2×2×2 mesh, with the ions' part from the harmonic modes at Γ. One soft mode can dominate that part in a cell.", "known_error": "These weren't themselves checked against measurements. In 356 oxide cells both constants were a median 2% above those of a method in VASP, whose static constant erred by about 25% against measured oxides. That one was 1.6 to 1.8 times too high for five of nine films with much La or Zr, and only 0.4 to 0.6 of the four highest measured constants, those of Nb₂O₅, SrTa₂O₆, LaLuO₃ and a bismuth borate.", "electronic_dielectric_constant": 4.57, "static_dielectric_constant": 13.9, "mean_born_charges_e": {"In": 3.24, "O": -2.16, "Zn": 2.07}}, "notes_on_the_results": {"remarks": ["4 of the 6 melts showed Bragg peaks at first, and ended amorphous only when cooled again, faster."]}, "run_times": ["r²SCAN+rVV10 relaxation, perturbation theory with a field and Allen–Feldman sums in our DFT code (103 atoms): 861 s on 16 vCPUs (AMD EPYC)."]}